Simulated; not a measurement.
{"material": "amorphous Ni₆₇Mo₁₉Cu₁₄", "family": "amorphous metals", "design": {"base": "Ni", "second": "Cu", "second_percent": 14, "third": "Mo", "third_percent": 19, "fourth": null, "fourth_percent": 0}, "nominal_atomic_percent": {"Cu": 14.0, "Mo": 19.0, "Ni": 67.0}, "method": "One cell of this glass, which learned potentials quenched from the melt and DFT then relaxed. One cell's values scatter about the glass's. So fast a quench leaves more disorder than a real glass has, and the composition may really crystallise or unmix. VASP then calculated the cells in r²SCAN at one k-point, without spin. A cell counts as relaxed if no force is over 0.15 eV/Å. For the moduli, our DFT code relaxed the atoms of this cell further, to a tolerance of 0.01 eV/Å, in r²SCAN at one k-point, at VASP's volume and with spin treated as in VASP. No atom moved by more than 0.14 Å. Our DFT code then relaxed the atoms again under each of six strains, at ±1%. A cell gives no moduli if an atom then moves by over 0.15 Å. One k-point is coarse for a metal, so a finer mesh could move the moduli either way. The moduli are Voigt's averages, an upper bound. Neighbours are counted within the mean of their solid-angle shells, and their means are over the atoms. The mean bond length averages each kind of bond's median. The formation energy is from the elements' crystals and molecules, whose runs had their own cutoff and k-meshes, with no correction.", "check_against_measurements": {"summary": "Against measurements on amorphous metals, this method's mean error, and its root-mean-square error in a change, were: density 3% high and 9% (31 cases); Young's modulus 9% low and 17% (58 cases, and 2 with no value). Over amorphous materials of all sorts, they were 1% high and 2% for 50 bond lengths, and 1% high and 13% for 53 coordination numbers. No formation energy or thermal conductivity was compared. Magnetisations were compared almost only for alloys rich in Fe, Co and Ni. The spins start parallel, so a dilute alloy can keep a moment here and really be no ferromagnet, as Co₄₅Y₅₅ did, with 0.12 T. Moduli for which DFT relaxed the atoms under strain, as here, weren't compared with measurements. In those that were, a learned potential proposed how the atoms shift, which relaxes them less fully, and so gives stiffer values. So this record's method is probably further below measured moduli, on average, than that comparison shows.", "properties": {"density": {"bar": "missed, with an error in a change of 9%, against a bar of 5.5% and 80% for predicting no change", "least_change_taken_as_resolved": "10%"}, "Young's modulus": {"bar": "unchecked", "least_change_taken_as_resolved": "22%"}}}, "atoms_in_the_cell": {"Cu": 14, "Mo": 19, "Ni": 67}, "density_g_per_cm3": 9.458, "youngs_modulus_gpa": 137.411, "mean_coordination": 12.28, "mean_bond_length_angstrom": 2.539, "formation_energy_ev_per_atom": 0.145, "bulk_modulus_gpa": 221.002, "shear_modulus_gpa": 49.203, "failures": [], "structure_from_the_learned_potential": {"cubic_cell_side_angstrom": 10.54, "positions_angstrom": {"Cu": [[7.107, 10.497, 7.019], [1.408, 10.137, 4.319], [5.363, 8.776, 7.131], [6.149, 3.715, 5.074], [0.845, 8.206, 0.485], [2.599, 10.006, 8.149], [7.145, 4.556, 7.031], [1.621, 10.323, 10.293], [3.496, 9.771, 1.162], [7.344, 2.999, 9.067], [7.998, 2.045, 5.08], [5.124, 7.344, 8.966], [8.145, 2.912, 2.764], [3.898, 5.737, 10.06]], "Mo": [[10.53, 0.513, 8.425], [5.602, 7.091, 3.295], [9.603, 0.713, 3.31], [7.576, 9.979, 1.048], [4.521, 0.793, 7.236], [3.853, 0.531, 3.372], [1.422, 4.397, 2.863], [5.365, 3.432, 0.394], [2.444, 4.224, 8.318], [2.824, 7.483, 7.479], [4.837, 3.386, 8.477], [9.953, 8.35, 4.769], [0.099, 4.595, 10.392], [5.52, 2.803, 2.744], [1.446, 3.497, 5.741], [3.615, 1.481, 9.73], [2.906, 2.104, 1.622], [7.656, 7.034, 10.02], [8.018, 4.507, 0.596]], "Ni": [[2.503, 4.039, 0.257], [1.564, 6.338, 9.363], [4.354, 7.35, 5.488], [6.723, 4.967, 2.872], [2.787, 1.308, 5.483], [3.925, 3.34, 6.262], [0.178, 1.472, 5.906], [9.795, 6.856, 8.898], [1.841, 7.822, 5.042], [6.078, 1.066, 9.26], [9.824, 0.517, 0.657], [7.868, 9.252, 3.61], [0.823, 9.713, 6.533], [9.302, 8.929, 10.105], [0.391, 7.393, 6.803], [3.354, 3.174, 3.949], [7.48, 1.872, 0.77], [5.328, 0.831, 1.072], [9.392, 2.533, 10.036], [5.698, 9.664, 4.906], [7.092, 6.986, 7.66], [2.102, 1.791, 7.679], [6.947, 9.13, 9.028], [8.878, 6.288, 6.346], [9.483, 3.809, 6.347], [4.622, 9.772, 9.383], [10.063, 3.19, 4.131], [9.48, 4.916, 2.543], [8.889, 4.737, 8.634], [0.46, 5.267, 7.441], [3.0, 8.14, 9.915], [3.951, 4.812, 2.113], [1.206, 0.205, 1.996], [2.719, 6.384, 3.49], [1.198, 2.134, 10.084], [8.313, 0.455, 9.312], [5.679, 8.433, 0.447], [0.218, 5.577, 4.936], [9.013, 10.393, 5.599], [6.895, 0.829, 3.161], [6.525, 6.194, 5.369], [5.634, 9.423, 2.532], [6.424, 2.251, 6.961], [3.368, 9.537, 5.897], [3.7, 8.682, 3.684], [5.282, 1.531, 4.993], [1.879, 6.175, 1.2], [9.782, 8.995, 2.151], [0.172, 3.041, 8.138], [9.664, 6.647, 0.853], [4.506, 5.184, 4.482], [5.859, 6.033, 0.94], [8.738, 1.839, 7.391], [0.254, 6.84, 2.936], [8.264, 4.612, 4.647], [4.718, 5.65, 7.204], [7.558, 7.596, 1.849], [1.768, 8.51, 2.558], [0.789, 8.637, 8.713], [0.03, 2.635, 1.693], [1.356, 1.89, 3.636], [8.417, 6.78, 3.862], [3.867, 7.388, 1.595], [9.081, 8.887, 7.616], [7.568, 8.325, 5.757], [6.326, 5.207, 9.196], [2.59, 5.63, 5.902]]}}, "structure_relaxed_by_dft": {"cubic_cell_side_angstrom": 10.527, "positions_angstrom": {"Cu": [[7.08, 10.506, 6.962], [1.407, 10.207, 4.376], [5.332, 8.787, 7.174], [6.057, 3.705, 5.118], [0.939, 8.263, 0.57], [2.621, 9.942, 8.166], [7.125, 4.558, 7.038], [1.607, 10.333, 10.274], [3.449, 9.735, 1.181], [7.306, 2.99, 9.097], [7.965, 2.049, 5.088], [5.152, 7.343, 8.99], [8.115, 2.918, 2.757], [3.896, 5.715, 9.998]], "Mo": [[10.491, 0.517, 8.393], [5.69, 7.178, 3.278], [9.57, 0.706, 3.279], [7.576, 9.921, 1.042], [4.483, 0.839, 7.274], [3.832, 0.571, 3.37], [1.365, 4.404, 2.767], [5.392, 3.4, 0.468], [2.431, 4.22, 8.281], [2.787, 7.361, 7.483], [4.789, 3.415, 8.53], [10.009, 8.363, 4.659], [0.098, 4.51, 10.397], [5.481, 2.737, 2.802], [1.408, 3.479, 5.72], [3.604, 1.521, 9.74], [2.882, 2.153, 1.673], [7.648, 7.066, 10.025], [8.004, 4.521, 0.569]], "Ni": [[2.558, 4.009, 0.236], [1.46, 6.324, 9.365], [4.372, 7.367, 5.522], [6.675, 4.945, 2.843], [2.852, 1.372, 5.459], [3.945, 3.298, 6.283], [0.132, 1.472, 5.888], [9.688, 6.847, 8.746], [1.9, 7.83, 5.09], [6.054, 1.062, 9.256], [9.831, 0.51, 0.661], [7.821, 9.136, 3.595], [0.845, 9.738, 6.558], [9.342, 8.894, 10.134], [0.312, 7.458, 6.724], [3.275, 3.325, 3.958], [7.462, 1.83, 0.807], [5.275, 0.824, 1.067], [9.372, 2.486, 9.994], [5.72, 9.535, 4.919], [7.135, 6.986, 7.684], [2.07, 1.745, 7.652], [6.933, 9.133, 9.018], [8.879, 6.223, 6.346], [9.478, 3.815, 6.319], [4.61, 9.758, 9.443], [10.023, 3.217, 4.109], [9.38, 4.941, 2.506], [8.924, 4.656, 8.612], [0.519, 5.32, 7.345], [3.002, 8.09, 9.885], [3.962, 4.808, 2.08], [1.213, 0.206, 2.03], [2.631, 6.342, 3.473], [1.222, 2.131, 10.039], [8.302, 0.441, 9.3], [5.7, 8.418, 0.512], [0.218, 5.576, 4.861], [9.004, 10.36, 5.527], [6.969, 0.791, 3.161], [6.526, 6.211, 5.386], [5.607, 9.5, 2.556], [6.389, 2.274, 6.999], [3.384, 9.556, 5.911], [3.731, 8.666, 3.691], [5.38, 1.407, 5.03], [1.905, 6.156, 1.145], [9.739, 9.004, 2.103], [0.191, 3.083, 8.121], [9.777, 6.619, 0.659], [4.583, 5.281, 4.358], [5.848, 6.047, 0.93], [8.699, 1.861, 7.408], [0.206, 6.809, 2.812], [8.184, 4.582, 4.648], [4.685, 5.643, 7.208], [7.701, 7.445, 1.844], [1.724, 8.525, 2.716], [0.772, 8.607, 8.705], [10.514, 2.637, 1.673], [1.347, 1.931, 3.64], [8.45, 6.743, 3.935], [3.852, 7.365, 1.635], [9.078, 8.97, 7.638], [7.647, 8.299, 5.784], [6.343, 5.211, 9.193], [2.635, 5.542, 5.787]]}}, "run_times": ["tight r²SCAN relaxation in our DFT code, 4 runs (100 atoms): 29 to 43 s each on 16 vCPUs (AMD EPYC).", "r²SCAN relaxations in our DFT code at a strain of each sign, 19 runs (100 atoms): 55 to 186 s each on 16 vCPUs (AMD EPYC, Intel Xeon)."]}